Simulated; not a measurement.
{"formula": "CsAgUTe3", "space_group": "Cmcm", "property": "lattice thermal conductivity", "of": {"temperature_K": 600}, "method": {"name": "the phonons' Boltzmann equation with three-phonon, four-phonon and isotope scattering but none by spins, and wave-like tunnelling between branches, on forces from r²SCAN+rVV10", "program": "The DFT code, phono3py 4.13 and FourPhonon 1.3, with our own scripts for the force constants", "known_error": "In our tests near 300 K, some in PBEsol, crystals that were too anharmonic for this method or had imaginary modes came out at 0.3 to 4 times the measured value."}, "notes": ["The crystal is taken as perfectly ordered, and any mixing of its elements on one kind of site, as in a solid solution, would usually lower the conductivity, and greatly if their masses differ widely.", "An element's sites are numbered in the order in which the structure lists them.", "Wavevectors q are in the reciprocal axes of the conventional cell. After ≡ comes the shortest equivalent one.", "The vibrations are calculated without spin–orbit coupling, which can shift them with such heavy atoms.", "The remaining notes are on the crystal's structure and ground state.", "A partly filled 5f shell has several states in r²SCAN, and a calculation can end in one that is up to 0.1 eV per atom above the lowest, with another gap and another ranking of the magnetic orders.", "The ground state's moments on uranium are the spins alone, without the orbital moments that spin–orbit coupling brings. The real moments on uranium, and their order, may be quite different, or they may vanish.", "With moments on an open 5f shell, the gap in r²SCAN+rVV10 was typically one to two thirds of HSE06's in our tests, both without spin–orbit coupling, which may narrow them.", "With spin–orbit coupling a gap in r²SCAN+rVV10 is usually too narrow, so it needn't be nearer the real one than the gap without.", "r²SCAN+rVV10 can choose the wrong magnetic order, or give one to a crystal that really has none."], "caution": "Some of these results are doubtful; see the notes after them.", "structure": {"cell": {"a": 4.455, "b": 16.588, "c": 11.584}, "sites": [["Cs", "4c", 0, 0.2522, 0.25], ["Ag", "4c", 0, 0.5405, 0.25], ["U", "4a", 0, 0, 0], ["Te", "4c", 0, 0.938, 0.25], ["Te", "8f", 0, 0.3738, 0.5452]], "relaxed_in": "r²SCAN+rVV10", "starting_structure": "a calculated one from the Open Quantum Materials Database"}, "values": {"conductivity_W_per_m_K": null}, "ground_state": {"method": "r²SCAN+rVV10", "program": "dft", "energy_above_hull_meV_per_atom": 0, "magnetic_order": "antiferromagnetic"}, "notes_on_the_results": {"notes": ["The conductivity isn't settled, since in displacements as large as thermal motion's at 600 K the cubic forces are 34.5% of the harmonic ones, and we trust force constants of the lattice at rest only up to 30%. Its phonons' widths are on average 4.9% of their frequencies. The fitted force constants give no imaginary phonon.", "The solution itself came to 0.65 W/(m K), as a mean over directions. That and the figures below may be far off, and count as no values. In our tests, crystals that were too anharmonic mostly came out at 0.4 to 0.9 times their measured conductivities, but CuI at 4 times. The force constants were fitted to the forces in 58 randomly displaced supercells, with Born charges found by perturbation theory with PBEsol+U, on the crystal as relaxed in that, with a U of 4 eV on uranium.", "By direction, the solution came to 0.82 W/(m K) along a, 0.30 along b and 0.82 along c.", "The forces are those of the antiferromagnetic state that was calculated, at 0 K. Its spins then have less symmetry than the crystal, so the fit averages the force constants over their domains, and misses the harmonic forces by 3.7%. Heat that the spins carry is left out, and so is their scattering of phonons. That scattering would lower the lattice's part, above all where the spins are disordered. In our test at 300 K, MnF₂, MnO and MnTe, and NiO and Fe₂O₃ with a U, came out at 0.7 to 1.4 times their measured conductivities, but Cr₂O₃ at 3.4 times.", "The heat capacity is 1.16 MJ/(m³ K). In displacements as large as classical thermal motion's, the cubic forces are 34% of the harmonic ones. The strongest bonds set that figure, which says little of a loosely held atom. Over all the modes, most of which carry little heat, the phonons' widths are on average 4.9% of their frequencies. Four-phonon collisions make 15% of the scattering of those that carry the heat.", "Half of the heat is carried by phonons below 28 cm⁻¹, and nine tenths below 72, in a spectrum that reaches 156. Half is carried by free paths of over 8.9 nm, in modes that hold 2.0% of the heat capacity. Half is carried by phonons that are faster than 1.3 km/s, and half by those that live longer than 6.8 ps. These medians follow whichever modes still carry the heat, so more scattering can raise them. Those figures are of the mean over directions. In the worst one, half of the heat is carried by modes that hold 0.57% of the heat capacity, and the carriers' velocities have a median component that way of 0.77 km/s, and their lifetimes a median of 8.7 ps. In the best, those are 1.2%, 0.99 km/s and 7.1 ps.", "By frequency, 27% of the heat is carried below 20 cm⁻¹, and from there, in steps of 10 cm⁻¹, the shares are 27, 18, 8, 5, 4, 2, 4 and 2%, with 4% above 100. By branch, counted from the lowest at each wavevector, the first 6 carry 16, 21, 26, 5, 7 and 2%, and the other 30 together 22%.", "These are the 8 modes with the largest shares of the heat on this mesh of 750 wavevectors, each with its number of equivalent wavevectors, its frequency, speed and lifetime, and their joint share: branch 3 at q = (1/15, 0, 0), ×2, 14 cm⁻¹, 2.7 km/s, 59 ps, 3.8%; branch 3 at q = (0, 0, 1/5), ×2, 19 cm⁻¹, 3.0 km/s, 26 ps, 2.5%; branch 2 at q = (1/15, 0, 1/5), ×4, 14 cm⁻¹, 1.8 km/s, 40 ps, 2.1%; branch 3 at q = (1/15, 1/5, 1/5), ×8, 23 cm⁻¹, 2.6 km/s, 10 ps, 2.0%; branch 3 at q = (0, 1/5, 1/5), ×4, 20 cm⁻¹, 2.9 km/s, 14 ps, 1.9%; branch 3 at q = (1/15, 0, 1/5), ×4, 21 cm⁻¹, 2.8 km/s, 15 ps, 1.9%; branch 2 at q = (1/15, 1/5, 1/5), ×8, 16 cm⁻¹, 1.7 km/s, 19 ps, 1.6%; branch 3 at q = (1/15, 1/5, 0), ×4, 17 cm⁻¹, 2.5 km/s, 15 ps, 1.4%. The modes nearest Γ also stand for the longer waves that the mesh misses, so their shares, and those of the lowest frequencies, depend on the mesh.", "It would be 17% higher without four-phonon scattering, the same with one isotope of each element, and 1% lower by relaxation times, which treat every collision as resisting the flow. Tunnelling between modes gives 16% of it, or 0.10 W/(m K), which is left out of the shares of the heat above. Our own correction for the longest sound waves, which phono3py's mesh samples poorly, gives 8% of the conductivity. In grains of 100 nm, whose walls scatter every phonon, it is 0.56 W/(m K), or 86% as much. That includes 0.10 W/(m K) of tunnelling, which was calculated again with the walls' scattering added to the modes' widths. Of the heat in those grains, tunnelling aside, half is carried below 31 cm⁻¹ and nine tenths below 81, and the lowest three branches carry 57%. With tunnelling, the conductivity within such a grain is 0.70 W/(m K) along a, 0.27 along b and 0.72 along c. Tunnelling isn't calculated again for the mean values without four-phonon scattering and with one isotope of each element, but is held at 0.10 W/(m K).", "By the fitted force constants, the lowest optical mode at Γ is 33 cm⁻¹, with 42% of its kinetic energy on Te (34% on Te2), 39% on U and 19% on Cs; and the lowest mode of the waves that double the cell, at the zone-boundary point q = (1, 0, 0) ≡ (0, 1, 0), is 18 cm⁻¹, moving the atoms mostly along c, with 47% of its kinetic energy on Te (24% on Te2 and 23% on Te1), 40% on U and 13% on Ag. Under 40 cm⁻¹ the fit can be off by tens of cm⁻¹, and can hide a weak instability. A mode can be low because its atoms are heavy, so these shares needn't show which atom is held most loosely.", "At 600 K its phonons are strongly damped. Heat then also shifts their frequencies, which is left out, and can change the value by a third or more.", "Its stability wasn't tested further by a spectrum from frozen waves.", "The remaining notes are on the crystal's structure and ground state.", "The ground state's band edges weren't searched for again with spin–orbit coupling, so its gap with that may be too wide."]}, "run_times": {"this_property": ["Drawing of randomly displaced supercells: 2 s on 4 vCPUs (AMD EPYC).", "r²SCAN+rVV10 single point, 62 runs (spin-polarised): from 2.4 min (72 atoms, 4 k-points) to 38 min (120 atoms, 2×2×2 k-mesh) on 16 vCPUs (AMD EPYC), summing to 10 h.", "PBEsol+U single point, 4 runs (24 atoms, spin-polarised): from 26 s (8 k-points, light settings) to 3.7 min (12 k-points) on 4 vCPUs (AMD EPYC), summing to 7.5 min.", "PBEsol+U single point (24 atoms, 64 k-points, spin-polarised): 90 s on 16 vCPUs (AMD EPYC).", "PBEsol+U search for the lowest filling of the orbitals, 2 runs (24 atoms, 4 k-points, spin-polarised, light settings): 2.6 to 8.2 min each on 4 vCPUs (AMD EPYC).", "PBEsol+U relaxation, 2 runs (24 atoms, spin-polarised): 3.1 min (60 k-points, 2 steps) and 5.0 min (24 k-points, 8 steps) on 16 vCPUs (AMD EPYC).", "PBEsol+U single point with band energies, 4 runs (24 atoms, 60 k-points, spin-polarised): from 71 s (bands at 10 k-points) to 2.7 min (bands at 86 k-points) on 16 vCPUs (AMD EPYC), summing to 6.9 min.", "PBEsol+U DFPT permittivity and Born charges with their ground state (24 atoms, 36 k-points, 384-point k-mesh for the field's response in a reduced basis, spin-polarised): 27 min on 32 vCPUs (Intel Xeon).", "phono3py and FourPhonon, phonon Boltzmann transport with three-phonon scattering and randomly sampled four-phonon processes, after a fit of force constants to given forces (12 atoms, 750 three-phonon q-points): 3.3 min on 16 vCPUs (AMD EPYC).", "Together these used 180 vCPU-hours."]}}